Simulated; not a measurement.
{"step": "MoOF4* + Zn* → MoOF3* + ZnF*", "covered_by": "Zn*, 16 in the cell, or 14.3 a nm²", "face": "Mo(110)", "about": "Part of a network of reactions for the thermal atomic layer deposition of Mo on itself. The slab was cut from the crystal at rev-vdW-DF2's lattice (a = 3.149 Å), and is 6.7 Å thick, with its lowest 50% of atoms held. In rev-vdW-DF2's tests of this slab with Cl, CO and an adatom, a finer k-mesh than the energies' moved an energy of adsorption by up to 0.03 eV (1.5%), a wider cell (where the site was the same) by 0.02 eV (0.8%), and more held layers by 0.02 eV (0.9%), where the percentages are of those energies' mean size. ", "method": "Plane-wave PAW DFT in our DFT code. rev-vdW-DF2 made the structures and vibrations, from starts that learned potentials proposed, and r²SCAN+rVV10, optB88-vdW and RPBE are single points on those structures. optB88-vdW is close kin to rev-vdW-DF2, so their agreement shows little. RPBE has no dispersion, so it binds large fragments too weakly, to the slab and to each other. A star marks what is adsorbed. Energies are electronic, with no zero-point energy unless they say so. PET-MAD ran with D3 dispersion. The slab is Mo64, with its lowest 32 atoms held, in a cell of 1.12 nm² by 27.5 Å, with a dipole correction. Its k-mesh is 2×2 shifted for structures and 3×3 for energies, which are extrapolated from a Gaussian smearing of 0.2 eV. Each energy had a search for lower electronic states. rev-vdW-DF2's also tested for a magnet, and the other methods have spin only where it found one. In a bond or a structure the slab's atoms are marked (s) and the layer's (l), and z is from the slab's highest atom under the layer alone. Atoms count as bonded within 1.22 times the sum of their covalent radii plus 0.1 Å, and hollows of different stacking aren't told apart. Wavenumbers are with the slab held still, so by the reduced mass the stretch of a bond to one of its atoms is too low, by up to about half where that atom is much the lighter. The layer is held still too, so the stretch of a heavy atom's bond to one of its light atoms can be several times too low. The layer serves as the surface. Its atoms stay near their places in the lowest arrangement found in which all touch the slab, and none of the slab's moves by over about 1.8 Å. Each energy is taken against that layer alone. Whatever the equation names is added to the whole layer. Whether such a layer would form, or last at a process's temperature, isn't tested here. Each reactant and product is at its lowest found, in a cell of its own with the whole layer. But MoOF4* was sought by landing the free molecule, so a lower form may lie behind a barrier. A path may pass through such a form, and the values still count from the given one.", "the_layer_alone_in_rev-vdW-DF2": {"copies_by_their_bonds": {"Zn to 4 Mo": 16}, "contacts_of_bonding_length_between_copies": {"Zn–Zn": 32}}, "search": "The learned potential PET-MAD began 36 scans and 80 guesses with the bonds half made, and refined the lowest. DFT tried 2 of its lowest paths, and a lower one may exist. Moves between sites are taken to be faster than the step.", "known_errors": ["Against 15 barriers of small molecules on Ru, Rh, Ir and NiAl, derived from measurements (three are those of functionals that match molecular beams, one of them RPBE), the mean absolute error was 0.41 eV (46% of the mean size) in rev-vdW-DF2, 0.50 (55%) in r²SCAN+rVV10, 0.35 (39%) in optB88-vdW and 0.16 (18%) in RPBE. On average rev-vdW-DF2 put the 7 from the gas 0.56 eV (77%) too low, the 5 splittings on the surface 0.29 eV (31%) too low and the 3 recombinations 0.28 eV (22%) too high. In rev-vdW-DF2, 29 differences between them of over 0.2 eV (0.87 on average) were 58% off, and 86% had the right sign. So rev-vdW-DF2 missed our pass mark (0.2 eV and 25%, with differences under 50% off and 85% right in sign). RPBE met it. Trends between faces are barely tested. No measured case had a halogen, a precursor or a large ligand, or was on Mo or a silicide.", "In all 26 whole reactions that were checked against tabulated enthalpies (of metal halides, carbonyls and RuO₄), all four methods put the way from the gaseous precursor to the film too far uphill, by a mean 1.6 to 1.9 eV a molecule (47% to 57% of the mean size). Their spread doesn't show this error, and how it's shared among the steps is unknown.", "That check is of clean faces. Among spectators only two values were checked, water's binding among O on Ru and CO's barrier to burning among O on Rh (with 0.44 of a layer, against the measured 0.5), and the mean absolute error was 0.18 eV (20% of the mean size) in rev-vdW-DF2, 0.33 (37%) in r²SCAN+rVV10, 0.18 (21%) in optB88-vdW and 0.27 (30%) in RPBE. These are too few for a pass.", "A lower arrangement may exist. A fragment that is no step's reactant has seldom had such a start.", "Of 161 random states and tops on covered faces, a search twice as long from another seed found one lower by over 0.1 eV for 29 (18%), by 1.12 eV at most, and only a higher one for 25. It found one for 1 of the 2 that had none.", "In 14 random cases with no spin in the narrower cells, VASP's r²SCAN+rVV10 gave the saddles' heights over their two ends within 0.008 eV of this program's on average (1.0% of their mean size), and 0.04 eV at worst."], "outcome": "The top is a saddle that was converged on DFT's forces, with a negative curvature along its mode. DFT relaxations from its two sides gave the structures before and after it. Those could stop at 0.05 eV/Å, so either may be a shelf and no true minimum. It's the highest point of a path of several stages, not all of which DFT followed.", "top_above_the_reactants_eV": {"covered": {"r²SCAN+rVV10": 0.2, "optB88-vdW": 0.06, "RPBE": 0.04}}, "rates": {"about": "By transition-state theory, at kT/h over the highest in free energy of the top and the two sides, with no tunnelling, diffusion or count of equivalent paths. Where two fragments meet, a constant is per site, and is to be multiplied by both coverages. The adsorbate's atoms vibrate harmonically on a rigid slab, with imaginary modes and those under 50 cm⁻¹ raised to that, which understates the entropy of what is loosely bound. They leave out the layer's own vibrations and the entropy of its arrangements. The products apart have no energy here, so no rise to them is counted.", "°C": [200, 300, 400], "forward": {"rev-vdW-DF2_zero_point_change_to_the_top_eV": -0.01, "rev-vdW-DF2_prefactor_over_the_top_at_300_°C_per_s": "5.4e+12", "log10_rate_constant_per_s": {"rev-vdW-DF2": [12.1, 12.2, 12.3], "r²SCAN+rVV10": [10.7, 11.1, 11.3], "optB88-vdW": [12.3, 12.4, 12.4], "RPBE": [12.4, 12.5, 12.6], "range": [1.7, 1.4, 1.3], "range_without_RPBE": [1.6, 1.3, 1.1]}}}, "in_rev-vdW-DF2": {"apart": {"MoOF4*": "F to 1 Zn (×4)", "Zn*": "Zn to 4 Zn"}, "along_the_path": {"before": {"eV_against_the_top_on_the_structures_mesh": -0.08, "parting_Mo1–F3_Å": 1.96, "forming_F3–Zn7_Å": 3.69, "bonded": "F to 1 Zn (×4); Zn to 4 Zn"}, "top": {"eV_against_the_top_on_the_structures_mesh": 0.0, "parting_Mo1–F3_Å": 1.96, "forming_F3–Zn7_Å": 2.52, "bonded": "F to 1 Zn (×2); Zn to 2 Zn"}, "after": {"eV_against_the_top_on_the_structures_mesh": -0.22, "parting_Mo1–F3_Å": 2.0, "forming_F3–Zn7_Å": 2.06, "bonded": "F to 1 Zn; Zn to 4 Zn"}}, "at_the_top": {"bonds_to_the_slab_Å": {"F2–Zn(l)": [2.3], "F5–Zn(l)": [2.2], "Zn7–Zn(l)": [2.55, 2.57]}, "own_bonds_Å": {"Mo1–F2": 1.96, "Mo1–F3": 1.96, "Mo1–F4": 1.95, "Mo1–F5": 1.96, "Mo1–O6": 1.66}, "bader_charge_e": -0.8, "bader_charges_e": {"Mo1": 2.5, "F2": -0.69, "F3": -0.7, "F4": -0.69, "F5": -0.69, "O6": -0.72, "Zn7": 0.18}, "work_function_eV": {"the_layer_alone": 4.59, "with_it": 4.74}, "moment_of_the_cell_μB": 0.97, "wavenumbers_cm-1": "34i 31 38 51 59 66 81 89 104 159 192 198 211 248 264 267 462 521 528 530 1037", "structure_Å": "Mo1 0.00 0.00 5.15; F2 -1.49 1.07 4.47; F3 -1.15 -1.51 4.66; F4 1.44 -1.15 4.50; F5 1.08 1.43 4.35; O6 0.07 0.11 6.80; Zn7 -1.36 -3.99 4.28; Zn(l) -1.82 1.24 2.20; Zn(l) 1.00 1.33 2.15; Zn(l) 0.11 -3.97 2.18; Zn(l) -2.81 -3.93 2.19"}}, "notes": ["The equation's Zn* is a further atom on the whole layer, which is often bound more weakly than the layer's own, and its coverage isn't the layer's. Handing the same piece to the layer's own atoms is another step, the plain splitting.", "MoOF4* is bound differently on the clean face (Mo to 4 Mo; F to 1 Mo (×3); O to 3 Mo), so the two faces' values are of unlike states.", "MoOF4* is taken as it lands from the gas, with no full bond from its Mo to the slab. A form with one may be much lower, and may be the one in which it lands on another face.", "The clean face's top is no saddle.", "The two faces' tops are bound in unlike ways, so their difference includes a change of path."], "doubts": ["Some of these results are doubtful; see the notes after them."], "notes_on_the_results": {"doubts": ["On PET-MAD 55 of 112 starts of MoOF4* on the clean face broke up, so it may split as it lands. Its state is only the lowest that stayed whole.", "Past the top the new bond has formed, but the products are still joined. DFT didn't follow the rest of the way, so the barrier may be too low."]}, "run_times": ["a search for a fragment's layers with the learned potential PET-MAD (89 atoms): 1,170 s on 16 vCPUs (AMD EPYC).", "anneals by molecular dynamics, and relaxations with a learned potential, and not DFT (80 atoms): 114 s on one shared H100.", "relaxations with a learned potential, and not DFT (80 atoms): 1 s on one shared H100.", "rev-vdW-DF2 relaxation of a slab in our DFT code (80 atoms): 41 s on 16 vCPUs (AMD EPYC).", "rev-vdW-DF2 single point on a slab in our DFT code, with a search for lower electronic states, 4 runs (80 to 87 atoms): 30 to 1,809 s each on 16 vCPUs (AMD EPYC, Intel Xeon).", "a search for a fragment's poses with the learned potential PET-MAD (86 atoms): 513 s on 16 vCPUs (AMD EPYC).", "a search for a step's saddles with the learned potential PET-MAD (87 atoms): 3,328 s on 16 vCPUs (AMD EPYC).", "rev-vdW-DF2 search for a saddle and its ends in our DFT code, with the learned potential PET-MAD choosing the steps (87 atoms): 4,608 s on 16 vCPUs (Intel Xeon).", "r²SCAN+rVV10 single point on a slab in our DFT code, with a search for lower electronic states, 2 runs (80 to 87 atoms): 274 to 450 s each on 16 vCPUs (AMD EPYC, Intel Xeon).", "optB88-vdW single point on a slab in our DFT code, with a search for lower electronic states, 2 runs (80 to 87 atoms): 66 to 870 s each on 16 vCPUs (AMD EPYC, Intel Xeon).", "RPBE single point on a slab in our DFT code, with a search for lower electronic states, 2 runs (80 to 87 atoms): 69 to 466 s each on 16 vCPUs (AMD EPYC).", "rev-vdW-DF2 force constants of an adsorbate by finite differences in our DFT code, 2 runs (87 atoms): 642 to 2,452 s each on 16 vCPUs (AMD EPYC, Intel Xeon)."]}